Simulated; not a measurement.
{"formula": "SrAu", "space_group": "Pnma", "property": "relaxed structure and formation energy", "method": {"name": "r²SCAN", "program": "dft", "known_error": "On alloys and other crystals with few anions or none in our tests, it missed measured formation enthalpies by 0.05 eV per atom and volumes by 1.5% on average. Its competing phases and elements may have used any of our builds. Put on one zero, their energies agreed within 0.13 meV per atom in nine of ten, but about one magnetic run in fifty ended in another state."}, "notes": ["A learned potential took the relaxation's first steps, and DFT finished it. No distortion of lower symmetry was looked for, except any that an order of spins or orbitals brings, so the crystal may be unstable against one.", "The values with spin–orbit coupling rest on a further run, with no atom moved. All the others leave it out.", "The hull is built from a list of measured and predicted phases of these elements, in the same method. Most of those were relaxed by a learned potential and then loosely by DFT, which in a few left the potential's cell as it was.", "In our tests the cohesive energies of 22 transition metals missed by 0.4 eV per atom on average, and a compound carries its elements' errors in proportion.", "The states at the Fermi level are averaged over about 0.1 eV.", "The formation energy is relative to fcc Sr (ferromagnetic in r²SCAN, unlike the real metal; the moments lower that metal by about 8 meV per Sr atom) and fcc Au."], "structure": {"cell": {"a": 8.036, "b": 4.73, "c": 6.179}, "sites": [["Sr", "4c", 0.1817, 0.25, 0.1343], ["Au", "4c", 0.0388, 0.25, 0.6342]], "relaxed_in": "r²SCAN", "before_relaxation": {"source": "a calculated one from the Alexandria database", "space_group": "Pnma", "cell": {"a": 8.035, "b": 4.792, "c": 6.237}, "sites": [["Sr", "4c", 0.1815, 0.25, 0.1358], ["Au", "4c", 0.0398, 0.25, 0.6362]]}}, "values": {"formation_energy_eV_per_atom": -0.822, "energy_above_hull_meV_per_atom": 0, "cohesive_energy_eV_per_atom": 3.43, "band_gap_eV": 0.0, "states_at_fermi_level_per_eV_per_atom": 0.48, "unenhanced_sommerfeld_coefficient_mJ_per_K2_per_mol_of_atoms": 1.14, "density_g_per_cm3": 8.05, "volume_Å3_per_atom": 29.36, "magnetic_order": "none", "formation_energy_with_spin_orbit_eV_per_atom": -0.819, "band_gap_with_spin_orbit_eV": 0.0, "states_at_fermi_level_with_spin_orbit_per_eV_per_atom": 0.51, "dimensions_of_bonding": 3, "is_polar": false, "nearest_neighbours_Å": {"Au–Au": 2.96, "Sr–Au": 3.26}, "neighbours": {"Sr": "7 Au at 3.26 to 3.31 Å and 6 Sr (4 at 4.04 and 2 at 4.11 Å)", "Au": "2 Au at 2.96 Å (106° apart) and 7 Sr at 3.26 to 3.31 Å"}, "lowest_mixture_of_other_formulas": [{"formula": "Sr5Au6", "space_group": "Cmmm", "share_of_atoms": 0.55, "formation_energy_eV_per_atom": -0.813, "structure_is_by_analogy": true}, {"formula": "Sr5Au4", "space_group": "Pnma", "share_of_atoms": 0.45, "formation_energy_eV_per_atom": -0.751, "structure_is_by_analogy": true}], "energy_above_that_mixture_meV_per_atom": -36}, "measured": ["Measured on SrAu (P21/m): volume 29.10 Å³/atom (diffraction)."], "notes_on_the_results": {"notes": ["Another structure of this formula, a measured one (COD 1510308) in space group P2_1/m, is level with the crystal, and has nearly the same volume.", "The relaxed crystal is itself among the listed phases, one built by analogy with a form of EuAu.", "No lower state came from starting with parallel spins."]}, "run_times": {"relaxation_and_ground_state": ["The learned potential PET-MAD, first guess at the structure, which DFT may not use (8 atoms): 14 s on 4 vCPUs (AMD EPYC).", "r²SCAN single point, 5 runs (8 atoms): from 13 s (144 k-points, light settings) to 27 s (378 k-points) on 4 vCPUs (Intel Xeon), summing to 1.7 min.", "r²SCAN relaxation (8 atoms, 160 k-points, 5 steps): 10 s on 16 vCPUs (Intel Xeon).", "r²SCAN single point with band energies (8 atoms, 200 k-points, bands at 176 k-points): 11 s on 16 vCPUs (Intel Xeon).", "r²SCAN single point with density of states (8 atoms, 72 k-points, 576-point k-mesh for the density of states): 32 s on 4 vCPUs (Intel Xeon).", "r²SCAN+SOC single point with density of states (8 atoms, 72 k-points, 576-point k-mesh for the density of states): 29 s on 16 vCPUs (Intel Xeon).", "Together these used 23 vCPU-minutes."]}}